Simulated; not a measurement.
{"formula": "Sc12MgFe6", "space_group": "Im-3", "property": "Bader charges", "method": {"name": "r²SCAN, with Bader's analysis of the density", "program": "our DFT code", "known_error": "In our tests on over 100 crystals, our DFT code's and VASP's mean charges of an element differed by 0.01 e in the median, and by about 0.3 e at most, in perchlorates, where our DFT code's match a calculation with all the electrons."}, "notes": ["A Bader charge is not an oxidation state: in a salt it's usually smaller, and in an alloy it also counts how the atoms share the space.", "Our own script averages the atoms' charges, and gives any maximum of the density on a bond between two like atoms of a non-metal or metalloid to those atoms.", "Electrons between the atoms, as in an electride, count as an atom's unless the density has a maximum there.", "The remaining notes are on the crystal's structure and ground state.", "r²SCAN puts the magnetic metals Cr, Fe and Co too low in energy beside many of their compounds, so one that has been made can seem unstable, most of all where that element is among its competing phases.", "r²SCAN can give a metal moments that are too large, or that the real one lacks, and can choose the wrong order."], "structure": {"cell": {"a": 9.149}, "sites": [["Sc", "24g", 0, 0.1944, 0.2948], ["Mg", "2a", 0, 0, 0], ["Fe", "12e", 0.1173, 0, 0.5]], "relaxed_in": "r²SCAN", "starting_structure": "a calculated one from the Alexandria database"}, "values": {"mean_charges_e": {"Sc": 1.11, "Mg": -1.8, "Fe": -1.92}, "mean_basin_volumes_Å3": {"Sc": 15.6, "Mg": 36.4, "Fe": 26.5}}, "ground_state": {"method": "r²SCAN", "program": "our DFT code", "energy_above_hull_meV_per_atom": 127, "magnetic_order": "ferromagnetic"}, "run_times": {"this_property": ["Our DFT code, r²SCAN single point with Bader charges (19 atoms, 256 k-points, spin-polarised): 80 s on 16 vCPUs (Intel Xeon)."]}}